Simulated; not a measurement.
{"material": "amorphous Zr₀.₆Si₀.₄O₂ on monolayer WS₂", "family": "amorphous insulators on monolayer channels", "design": {"channel": "WS2", "host": "Zr", "guest": "Si", "share": 0.4, "nitrogen": 0}, "what": "one cell of amorphous Zr₀.₆Si₀.₄O₂", "formula": "Zr21O70Si14", "method": "Quenched from the melt with the learned potential PET-MAD, which also gave the vibrations, and relaxed with its cell in r²SCAN (our DFT code). The gap with vibrations is from one snapshot, so its difference from the gap at rest is noisy. A gap is at Γ. It passes over one filled level for every 20 anions, and up to as many empty ones that are spread over fewer than ten atoms. The optical permittivity is from r²SCAN in VASP.", "check_against_measurements": {"summary": "This method failed its check, against 20 barriers for holes by photoemission on MoS₂ and WS₂ of one or more layers. A change of insulator was 1.31 eV off (root mean square), where 0.5 was allowed and predicting no change gives 1.28. The values were 1.0 eV off, and the worst, one each of TiO₂ and ZnO, 2.5 eV. Three changes of channel on silica were 0.95 eV off, against 0.57. Six conduction edges by internal photoemission were from 0.4 eV too low to 1.4 eV too high. These figures are from before hydrogen was tethered to the anions in the melt. The channel's gap, which the barrier for electrons subtracts, is unchecked, as are the density, the permittivity and the bonds.", "properties": {}}, "caveats": ["By our own rule, a cell is partly crystallised if its cations' strongest Bragg peak is over half a perfect crystal's. Glassy ones have 0.15 to 0.4 of it, and some lie between.", "The hybrid's gaps of these glasses can miss those of real films by about 2 eV either way. Silica's is 9.9 eV against a measured 8.9 (Afanas'ev and Stesmans, 2000)."], "quench_ps": 13.8, "partly_crystallised": false, "density_g_cm3": 3.832, "optical_permittivity_zz": 3.357, "gap_ev": {"r2scan": 4.494, "hse06": 5.63, "dielectric_dependent_pbe0": 6.881, "dielectric_dependent_pbe0_with_vibrations": 6.542}, "cations": {"Si": {"anions_around": 4.071, "median_bond_angstrom": 1.628}, "Zr": {"anions_around": 6.19, "median_bond_angstrom": 2.115}}, "largest_force_left_ev_angstrom": 0.05, "structure_from_learned_potential": {"lattice_angstrom": [[11.449, 0.0, 0.0], [0.0, 11.449, 0.0], [0.0, 0.0, 11.449]], "sites_fractional": [["Zr", 0.0794, 0.3147, 0.9277], ["O", 0.2223, 0.1954, 0.2769], ["Zr", 0.3945, 0.5854, 0.7909], ["Zr", 0.5573, 0.7151, 0.5865], ["Si", 0.2684, 0.8573, 0.9573], ["O", 0.4558, 0.3186, 0.4621], ["O", 0.4258, 0.6374, 0.1423], ["Zr", 0.9745, 0.9215, 0.8971], ["Zr", 0.1401, 0.2021, 0.439], ["O", 0.6534, 0.1965, 0.314], ["Zr", 0.4501, 0.2808, 0.6353], ["O", 0.6032, 0.4915, 0.2606], ["O", 0.4256, 0.4067, 0.7905], ["O", 0.8451, 0.0612, 0.289], ["O", 0.2718, 0.5984, 0.3762], ["O", 0.5445, 0.9104, 0.9594], ["O", 0.7933, 0.5429, 0.0943], ["Si", 0.147, 0.4703, 0.6814], ["O", 0.2588, 0.2971, 0.0425], ["O", 0.2272, 0.5773, 0.7324], ["O", 0.4062, 0.7528, 0.4716], ["Zr", 0.6508, 0.8131, 0.8461], ["O", 0.6986, 0.7137, 0.1988], ["Si", 0.0624, 0.5817, 0.0867], ["Si", 0.3351, 0.9038, 0.7104], ["O", 0.5947, 0.8899, 0.4761], ["Zr", 0.6487, 0.9922, 0.6047], ["O", 0.2494, 0.999, 0.6551], ["O", 0.5564, 0.4218, 0.0197], ["O", 0.9725, 0.6974, 0.0764], ["O", 0.6839, 0.8277, 0.6733], ["O", 0.3483, 0.5085, 0.9631], ["O", 0.9893, 0.0925, 0.4493], ["O", 0.9226, 0.0212, 0.0252], ["Si", 0.9008, 0.4412, 0.7365], ["O", 0.0609, 0.2033, 0.619], ["O", 0.8175, 0.9874, 0.5123], ["Zr", 0.8482, 0.6266, 0.951], ["Si", 0.6905, 0.4494, 0.5949], ["O", 0.1491, 0.7727, 0.5164], ["O", 0.8278, 0.8448, 0.3321], ["O", 0.5315, 0.7012, 0.7799], ["Si", 0.9014, 0.9757, 0.3884], ["Si", 0.7272, 0.109, 0.2323], ["O", 0.0374, 0.5076, 0.9707], ["Zr", 0.4282, 0.3287, 0.9506], ["O", 0.4557, 0.1246, 0.0089], ["O", 0.947, 0.335, 0.8139], ["Si", 0.3236, 0.6186, 0.046], ["O", 0.2754, 0.2276, 0.563], ["O", 0.0125, 0.524, 0.2058], ["O", 0.3254, 0.7229, 0.944], ["O", 0.2185, 0.8206, 0.2994], ["Zr", 0.1245, 0.4972, 0.3492], ["Zr", 0.4788, 0.9757, 0.103], ["O", 0.1302, 0.8546, 0.9353], ["O", 0.1774, 0.3564, 0.7609], ["O", 0.4202, 0.2938, 0.1998], ["O", 0.9683, 0.9877, 0.7393], ["O", 0.013, 0.5122, 0.6887], ["Zr", 0.2721, 0.6534, 0.5552], ["O", 0.6702, 0.6714, 0.9563], ["O", 0.1806, 0.4889, 0.543], ["O", 0.4333, 0.5804, 0.6165], ["Zr", 0.4869, 0.0648, 0.838], ["Si", 0.8732, 0.1548, 0.0257], ["O", 0.8217, 0.4048, 0.6247], ["O", 0.0263, 0.9102, 0.3663], ["O", 0.5995, 0.3657, 0.6548], ["O", 0.5326, 0.1263, 0.6334], ["O", 0.6107, 0.67, 0.4065], ["Zr", 0.8791, 0.6765, 0.2419], ["O", 0.3174, 0.9095, 0.0774], ["Si", 0.1069, 0.7985, 0.3855], ["Si", 0.714, 0.1528, 0.8076], ["O", 0.6643, 0.4336, 0.4524], ["Si", 0.2759, 0.2944, 0.1889], ["O", 0.6765, 0.5884, 0.6115], ["Zr", 0.6483, 0.839, 0.3137], ["O", 0.8411, 0.8021, 0.886], ["O", 0.1961, 0.627, 0.1058], ["O", 0.3265, 0.9391, 0.8541], ["Zr", 0.3628, 0.7335, 0.3037], ["O", 0.8249, 0.5301, 0.8153], ["O", 0.2275, 0.4187, 0.2362], ["Zr", 0.2019, 0.161, 0.7192], ["O", 0.7617, 0.1717, 0.1114], ["O", 0.3687, 0.1918, 0.794], ["O", 0.0328, 0.6828, 0.3455], ["O", 0.1173, 0.1551, 0.8711], ["O", 0.8196, 0.1677, 0.8947], ["O", 0.6406, 0.9972, 0.2049], ["O", 0.3153, 0.7682, 0.6952], ["Si", 0.6775, 0.5497, 0.3699], ["O", 0.4828, 0.8528, 0.2409], ["O", 0.4768, 0.9289, 0.7016], ["Zr", 0.9241, 0.1009, 0.6181], ["O", 0.595, 0.2156, 0.8494], ["O", 0.7623, 0.1549, 0.6729], ["O", 0.8148, 0.5652, 0.3536], ["Zr", 0.5403, 0.3267, 0.3226], ["O", 0.0638, 0.3441, 0.4042], ["O", 0.6686, 0.0123, 0.8041], ["Zr", 0.6188, 0.5675, 0.0932], ["O", 0.9724, 0.2496, 0.0484]]}, "structure_after_r2scan": {"lattice_angstrom": [[11.531, 0.33, -0.029], [0.33, 11.246, 0.037], [-0.029, 0.037, 11.467]], "sites_fractional": [["Zr", 0.0813, 0.3082, 0.935], ["O", 0.226, 0.1933, 0.2768], ["Zr", 0.3925, 0.5917, 0.7949], ["Zr", 0.5568, 0.7125, 0.5886], ["Si", 0.266, 0.8659, 0.958], ["O", 0.4524, 0.3328, 0.4621], ["O", 0.4186, 0.6345, 0.1482], ["Zr", 0.9662, 0.912, 0.8954], ["Zr", 0.1435, 0.1982, 0.4391], ["O", 0.6462, 0.1949, 0.3145], ["Zr", 0.4495, 0.2872, 0.6341], ["O", 0.609, 0.4914, 0.2601], ["O", 0.4253, 0.4082, 0.7895], ["O", 0.8408, 0.0624, 0.2867], ["O", 0.281, 0.5998, 0.3815], ["O", 0.5408, 0.9098, 0.9585], ["O", 0.7914, 0.5115, 0.0785], ["Si", 0.1478, 0.4753, 0.6825], ["O", 0.2531, 0.2974, 0.0451], ["O", 0.2235, 0.5826, 0.7331], ["O", 0.4077, 0.7579, 0.4775], ["Zr", 0.6496, 0.8085, 0.8452], ["O", 0.7119, 0.7087, 0.1994], ["Si", 0.0601, 0.5838, 0.0896], ["Si", 0.3362, 0.9051, 0.7116], ["O", 0.5978, 0.8963, 0.4717], ["Zr", 0.6538, 0.9906, 0.6021], ["O", 0.2508, 0.0009, 0.6476], ["O", 0.5554, 0.415, 0.0205], ["O", 0.9609, 0.6988, 0.0816], ["O", 0.6818, 0.8214, 0.6713], ["O", 0.3474, 0.5088, 0.9648], ["O", 0.9865, 0.0931, 0.4503], ["O", 0.9119, 0.0188, 0.019], ["Si", 0.9042, 0.4393, 0.733], ["O", 0.0606, 0.2017, 0.6176], ["O", 0.8205, 0.9903, 0.5144], ["Zr", 0.8488, 0.6154, 0.953], ["Si", 0.6937, 0.4387, 0.5928], ["O", 0.1553, 0.7874, 0.5167], ["O", 0.8271, 0.8438, 0.34], ["O", 0.5331, 0.6958, 0.7825], ["Si", 0.9011, 0.9805, 0.3898], ["Si", 0.7214, 0.1096, 0.2275], ["O", 0.033, 0.509, 0.9744], ["Zr", 0.4299, 0.3264, 0.9498], ["O", 0.452, 0.1293, 0.0055], ["O", 0.954, 0.3331, 0.8145], ["Si", 0.3203, 0.6199, 0.0495], ["O", 0.2742, 0.2304, 0.5584], ["O", 0.0173, 0.527, 0.2107], ["O", 0.3264, 0.7271, 0.9482], ["O", 0.2219, 0.8213, 0.2966], ["Zr", 0.1338, 0.5005, 0.3556], ["Zr", 0.4746, 0.9784, 0.1024], ["O", 0.1291, 0.8588, 0.9369], ["O", 0.1787, 0.3584, 0.7624], ["O", 0.4208, 0.288, 0.1977], ["O", 0.9614, 0.9894, 0.7426], ["O", 0.0106, 0.5121, 0.6823], ["Zr", 0.2754, 0.6561, 0.5578], ["O", 0.6705, 0.6706, 0.9622], ["O", 0.1852, 0.4932, 0.5452], ["O", 0.4348, 0.5792, 0.6206], ["Zr", 0.4859, 0.0632, 0.8362], ["Si", 0.865, 0.1585, 0.0223], ["O", 0.8266, 0.3922, 0.6252], ["O", 0.0232, 0.9112, 0.3522], ["O", 0.603, 0.3587, 0.6523], ["O", 0.5307, 0.1252, 0.6314], ["O", 0.6107, 0.6689, 0.4042], ["Zr", 0.8858, 0.6819, 0.2555], ["O", 0.315, 0.9199, 0.0762], ["Si", 0.1129, 0.803, 0.384], ["Si", 0.7074, 0.1537, 0.8062], ["O", 0.6717, 0.4258, 0.45], ["Si", 0.2773, 0.2927, 0.1893], ["O", 0.6772, 0.5805, 0.6091], ["Zr", 0.6491, 0.8378, 0.3117], ["O", 0.837, 0.7951, 0.8834], ["O", 0.1899, 0.6306, 0.1008], ["O", 0.3222, 0.9446, 0.8529], ["Zr", 0.3703, 0.7333, 0.308], ["O", 0.8249, 0.5331, 0.8083], ["O", 0.2341, 0.422, 0.2386], ["Zr", 0.2037, 0.166, 0.7173], ["O", 0.7546, 0.1776, 0.1093], ["O", 0.3674, 0.1939, 0.7888], ["O", 0.0435, 0.6827, 0.3551], ["O", 0.1268, 0.1519, 0.8718], ["O", 0.8097, 0.18, 0.8924], ["O", 0.6402, 0.9973, 0.1989], ["O", 0.3173, 0.7673, 0.7021], ["Si", 0.6843, 0.5453, 0.3693], ["O", 0.4839, 0.8538, 0.2409], ["O", 0.4764, 0.9253, 0.7052], ["Zr", 0.9221, 0.1077, 0.6184], ["O", 0.5849, 0.2163, 0.8478], ["O", 0.7559, 0.1536, 0.6727], ["O", 0.8204, 0.5612, 0.3566], ["Zr", 0.5347, 0.3325, 0.3216], ["O", 0.0702, 0.3487, 0.4068], ["O", 0.6688, 0.0108, 0.8055], ["Zr", 0.6266, 0.5544, 0.0894], ["O", 0.9668, 0.2458, 0.0463]]}, "run_times": ["r²SCAN and HSE06 on the channel in our DFT code, 2 runs (3 to 12 atoms): 22 to 28 s each on 16 vCPUs (AMD EPYC, Intel Xeon).", "melt, quench and vibrations of the glass with PET-MAD, 6 runs (105 atoms): 1,181 to 1,304 s each on 4 vCPUs (Intel Xeon).", "r²SCAN relaxation of the glass in our DFT code, 6 runs (105 atoms): 92 to 478 s each on 16 vCPUs (AMD EPYC, Intel Xeon).", "levels of the glass in our DFT code, once with HSE06 and twice with dielectric-dependent PBE0, 6 runs (105 atoms): 206 to 408 s each on 16 vCPUs (AMD EPYC, Intel Xeon).", "melt and quench of the film with PET-MAD, 16 runs (132 atoms): 2,262 to 4,418 s each on 4 vCPUs (AMD EPYC).", "relaxation of the sheet on the film with PET-MAD and D3, 16 runs (168 atoms): 488 to 730 s each on 4 vCPUs (AMD EPYC).", "r²SCAN+rVV10 relaxation of the stack in our DFT code, 16 runs (168 atoms): 62 to 149 s each on 16 vCPUs (AMD EPYC)."]}